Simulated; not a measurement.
{"title": "Hydrogen abstraction by a radical, on α-cristobalite SiO₂(101) with 4.9 single silanols per nm²: first SiHCl₃ binds at O–H and loses Cl as HCl; and in this step the radical OH takes a hydrogen from the grafted group's central atom", "sort": "hydrogen abstraction by a radical", "process": "Steps of this sort occur in a plasma's half-cycle of atomic layer deposition. These molecules and this surface are one of many combinations that were calculated for comparison, and need not be a working process.", "equation": "O–SiHCl₂* + OH → O–SiCl₂* + H₂O", "notation": "A star marks what is bound to the surface. The atoms before a grafted atom count the surface's hydrogens that its ligands have taken, and it may be bonded to more.", "surface": "α-cristobalite SiO₂(101) with 4.9 single silanols per nm², carrying the product of O–H* + SiHCl₃ → O–SiHCl₂* + HCl. Its Si atom is bonded to one O of the face's own", "molecules": ["SiHCl₃, trichlorosilane (TCS)", "OH, hydroxyl radical"], "series": [{"series": "on α-cristobalite SiO₂(101) with 4.9 single silanols per nm²: first a precursor of Si binds at O–H and loses Cl as HCl; and in this step the radical OH takes a hydrogen from the grafted group's central atom", "what_changes": "the rest of the precursor", "here": "SiHCl₃"}, {"series": "on α-cristobalite SiO₂(101) with 4.9 single silanols per nm²: first SiHCl₃ binds at O–H and loses Cl as HCl; and in this step the radical R takes a hydrogen from the grafted group's central atom", "what_changes": "the radical R", "here": "OH"}], "method": {"slab": "The slab was cut from the bulk crystal, with two sheets of tetrahedra. Its lowest layers are held at the bulk's places, and their cut bonds are capped with H. Its top was annealed with the learned potential PET-MAD-S 1.6, and r²SCAN+rVV10 then chose among several forms. The cell has r²SCAN+rVV10's own lattice constants. For this record DFT relaxed all but the 40 held atoms of the slab's 115 (Si₃₃H₁₆O₆₄Cl₂), in a periodic cell of 12.86 by 12.86 Å at 99° (1.63 nm²) that is 25 Å high. Any DFT that went into making the slab beforehand, as for its lattice constants, was done in our DFT code, another plane-wave PAW code.", "dft": "Plane-wave PAW DFT in VASP 6.6.1, with a cutoff of 500 eV, the Γ point alone, Gaussian smearing of 0.01 eV and a dipole correction. Each gas is one molecule in a box, at the same cutoff. The PAW datasets are VASP's Cl_h, H_GW, O_GW_new and Si, whose projectors are applied in real space on slabs. Structures were converged on r²SCAN+rVV10's own forces, to 0.03 eV/Å unless a doubt says otherwise, by our optimiser, in which a learned potential only chooses the next point. Each energy is then a single point from a fresh start, with its total moment held at a whole number. Where a closed shell on a slab had orbitals that polarise easily, or a narrow gap, a start with opposed moments was tried too, and a triplet if that won, if the gap was narrow or, in r²SCAN+rVV10, if one atom had filled and empty levels close together. A molecule with a small gap was tried at other total moments. Other methods began from r²SCAN+rVV10's moments, and on a slab kept an open shell's total. The lowest state is given, and that search can miss a lower one. The values in HSE06-D3(BJ), rev-vdW-DF2 and RPBE are such single points on r²SCAN+rVV10's structures, and not those methods' own minima or saddles. RPBE has no dispersion term, so can put a state that dispersion binds, as it does a large adsorbed molecule, far too high. The values on a finer k-mesh are single points on the same structures. Short launches in RPBE start each run, seed its spins, and print the charges of r²SCAN+rVV10's orbitals, which they then hold still. Their energies and forces, of which VASP can warn, aren't used.", "search": "The radical was set down by rule at the most open site, and the path was sought in DFT from there, with no wider search. Each saddle has a negative curvature in DFT, and was followed down on both sides. Another path, or another reaction altogether, may exist.", "clusters": "A value “on a cluster” is the slab's in HSE06-D3(BJ), plus the named method's less HSE06-D3(BJ)'s on H3Cl2O2Si, which is cut from each structure around the reacting atoms, with H on its 1 cut bonds. A gas is its own cluster. Those runs are PySCF's, all-electron and scalar-relativistic (X2C), with density fitting and no counterpoise correction. The functionals are in x2c-TZVPPall with added diffuse functions, and the VV10 and rVV10 terms are evaluated on densities that were converged without them. CCSD(T) is on restricted Hartree–Fock orbitals in x2c-TZVPPall, with a frozen core, and without the empty natural orbitals that MP2 and HSE06 hardly fill. MP2 adds those orbitals and the step to x2c-QZVPPall with diffuse functions, without extrapolating. Whatever the cluster leaves out, such as most of a molecule's binding by dispersion, stays the hybrid's. As a test of the cut, the change from r²SCAN+rVV10 to HSE06-D3(BJ) in the reaction energy differs by 0.02 eV between cluster and slab, or 2% of that value. In six other cases, ωB97M-V's values on a cluster lay a mean 0.07 eV (6%) from its values on the whole slab in our DFT code, mostly binding more, and 0.19 eV (25%) for one adsorption.", "zero_point_terms": "They are harmonic, from the vibrations of 7 atoms at and around the reacting bonds, with all the others held. Each is for r²SCAN+rVV10's own states, and needn't suit a method whose value is between others. DFT's are from central differences of 0.03 Å, which soften the turning of an X–H, so that a free H₂'s or HF's reads up to about 200i cm⁻¹. "}, "known_errors": ["This sort of step hasn't been checked against measurements. Where 17 of our saddles' energies from the gas were set against experiments, mostly for small molecules on silicon and metals, r²SCAN+rVV10 was off by 0.38 eV on average (70% of their mean size), and too low in 16. On the same structures the error was 0.30 eV (55%) in rev-vdW-DF2, 0.28 eV (51%) in RPBE. These checks, and any counts of repeated searches, are from calculations in our DFT code, another code. On our DFT code's structures for 81 cases, VASP's barriers and energies differed from that code's by a mean 0.016 eV in r²SCAN+rVV10 (1.4% of their mean size), by 0.009 eV or less in HSE06-D3(BJ) and RPBE (under 1%), and by 0.031 eV in rev-vdW-DF2 (3%). In the 38 quickest of 64 cases that were repeated whole, r²SCAN+rVV10's values differed by a median 0.013 eV (1%). But three of those searches ended with another path or site, and had values up to fourfold, or 1.5 eV, apart.", "In our DFT code, a finer k-mesh moved barriers and reaction energies by under 0.01 eV on average (under 1%), and by 0.17 eV at most.", "Energies are electronic ones, extrapolated to no smearing, with no zero-point, thermal or entropy terms and no spin–orbit coupling. They hold for this slab and coverage, and the slab's size wasn't varied for this case."], "doubts": ["Some of these results are doubtful; see the notes after them."], "reacting_bonds": {"site_and_mechanism": "from a SiH bonded to two Cl and one O", "bonds_to_form": ["O116–H113"], "bonds_to_break": ["Si112–H113"]}, "outcome": "One saddle was found on the path.", "values": [{"quantity": "barrier, for a later part of the step", "definition": "The energy of the saddle less that of the path's start.", "eV": {"r²SCAN+rVV10": 1.14, "CCSD(T) on a cluster": 1.44, "HSE06-D3(BJ)": 1.21, "rev-vdW-DF2": 0.93, "RPBE": 0.98, "ωB97M-V on a cluster": 1.32, "r²SCAN+rVV10 on a finer k-mesh": 1.14}, "agreement": "The slab's 3 methods with dispersion span 0.28 eV, or 25% of r²SCAN+rVV10's value.", "zero_point_term_to_add_eV": {"r²SCAN+rVV10": 0.06}}, {"quantity": "saddle's energy from the gas, for a later part of the step", "definition": "The energy of the saddle less that of the reactants apart. It's negative where the saddle lies below the gas's level.", "eV": {"r²SCAN+rVV10": -0.52, "CCSD(T) on a cluster": -0.14, "HSE06-D3(BJ)": -0.39, "rev-vdW-DF2": -0.68, "RPBE": -0.34, "ωB97M-V on a cluster": -0.24, "r²SCAN+rVV10 on a finer k-mesh": -0.52}, "agreement": "The slab's 3 methods with dispersion agree on the sign, and span 0.29 eV, or 56% of r²SCAN+rVV10's value. RPBE, without dispersion, has the same sign as r²SCAN+rVV10.", "zero_point_term_to_add_eV": {"r²SCAN+rVV10": 0.01}}, {"quantity": "reverse barrier, for a part of the step", "definition": "The energy of the saddle less that of the path's end.", "eV": {"r²SCAN+rVV10": 1.11, "CCSD(T) on a cluster": 1.24, "HSE06-D3(BJ)": 1.2, "rev-vdW-DF2": 1.14, "RPBE": 1.09, "ωB97M-V on a cluster": 1.24, "r²SCAN+rVV10 on a finer k-mesh": 1.11}, "agreement": "The slab's 3 methods with dispersion span 0.09 eV, or 8% of r²SCAN+rVV10's value.", "zero_point_term_to_add_eV": {"r²SCAN+rVV10": -0.18}}, {"quantity": "reaction energy", "definition": "The energy of the products apart less that of the reactants apart. It's negative where the step releases energy. The surface after was relaxed from this path's end, and may not be in its lowest form.", "eV": {"r²SCAN+rVV10": -1.2, "CCSD(T) on a cluster": -1.1, "HSE06-D3(BJ)": -1.23, "rev-vdW-DF2": -1.41, "RPBE": -1.36, "ωB97M-V on a cluster": -1.1, "r²SCAN+rVV10 on a finer k-mesh": -1.2}, "agreement": "The slab's 3 methods with dispersion agree on the sign, and span 0.21 eV, or 17% of r²SCAN+rVV10's value. RPBE, without dispersion, has the same sign as r²SCAN+rVV10.", "zero_point_term_to_add_eV": {"r²SCAN+rVV10": 0.09}}, {"quantity": "reaction energy before anything leaves", "definition": "The energy of the path's end less that of the reactants apart.", "eV": {"r²SCAN+rVV10": -1.63, "CCSD(T) on a cluster": -1.38, "HSE06-D3(BJ)": -1.59, "rev-vdW-DF2": -1.82, "RPBE": -1.43, "ωB97M-V on a cluster": -1.48, "r²SCAN+rVV10 on a finer k-mesh": -1.63}, "agreement": "The slab's 3 methods with dispersion agree on the sign, and span 0.23 eV, or 14% of r²SCAN+rVV10's value. RPBE, without dispersion, has the same sign as r²SCAN+rVV10.", "zero_point_term_to_add_eV": {"r²SCAN+rVV10": 0.19}}, {"quantity": "desorption energy of what leaves", "definition": "The energy of the products apart less that of the path's end. It includes the surface's relaxation afterwards, and no barrier to it was searched for.", "eV": {"r²SCAN+rVV10": 0.43, "CCSD(T) on a cluster": 0.28, "HSE06-D3(BJ)": 0.36, "rev-vdW-DF2": 0.41, "RPBE": 0.07, "ωB97M-V on a cluster": 0.38, "r²SCAN+rVV10 on a finer k-mesh": 0.43}, "agreement": "The slab's 3 methods with dispersion agree on the sign, and span 0.07 eV, or 16% of r²SCAN+rVV10's value. RPBE, without dispersion, has the same sign as r²SCAN+rVV10.", "zero_point_term_to_add_eV": {"r²SCAN+rVV10": -0.1}}], "rate_constants": {"about": "log₁₀ of rates in s⁻¹ over one saddle at one site, by harmonic transition-state theory. Each takes its method's energies, and r²SCAN+rVV10's quantum vibrations of the atoms that the zero-point terms cover, with those under 50 cm⁻¹ raised to that. The spread is that of the methods with dispersion. It isn't the whole error, since tunnelling, other paths, anharmonic motion and the other atoms' entropy are left out. None is given where a barrier is too low for the theory, or from a molecule that the method binds by under 3kT. They haven't been checked against measurements, and aren't rates of growth or etching.", "tables": [{"of": "From the path's start over the saddle. The molecule can desorb instead, so this doesn't rank gases by how readily they react. That saddle is only a later part's, and an earlier one may lie higher.", "rates": [{"celsius": 100, "log10_per_second": {"r²SCAN+rVV10": -4.2, "CCSD(T) on a cluster": -8.3, "HSE06-D3(BJ)": -5.2, "rev-vdW-DF2": -1.4, "RPBE": -2.1, "ωB97M-V on a cluster": -6.7}, "spread_in_decades": 6.9}, {"celsius": 200, "log10_per_second": {"r²SCAN+rVV10": -0.8, "CCSD(T) on a cluster": -4.0, "HSE06-D3(BJ)": -1.6, "rev-vdW-DF2": 1.4, "RPBE": 0.9, "ωB97M-V on a cluster": -2.8}, "spread_in_decades": 5.4}, {"celsius": 300, "log10_per_second": {"r²SCAN+rVV10": 1.4, "CCSD(T) on a cluster": -1.3, "HSE06-D3(BJ)": 0.7, "rev-vdW-DF2": 3.2, "RPBE": 2.8, "ωB97M-V on a cluster": -0.2}, "spread_in_decades": 4.5}, {"celsius": 400, "log10_per_second": {"r²SCAN+rVV10": 2.9, "CCSD(T) on a cluster": 0.6, "HSE06-D3(BJ)": 2.3, "rev-vdW-DF2": 4.4, "RPBE": 4.1, "ωB97M-V on a cluster": 1.5}, "spread_in_decades": 3.8}]}, {"of": "Backwards from the path's end over the saddle. The molecule can desorb instead, so this doesn't rank gases by how readily they react. That saddle is only a later part's, and an earlier one may lie higher.", "rates": [{"celsius": 100, "log10_per_second": {"r²SCAN+rVV10": 0.0, "CCSD(T) on a cluster": -1.8, "HSE06-D3(BJ)": -1.3, "rev-vdW-DF2": -0.4, "RPBE": null, "ωB97M-V on a cluster": -1.8}, "spread_in_decades": 1.8}, {"celsius": 200, "log10_per_second": {"r²SCAN+rVV10": 2.7, "CCSD(T) on a cluster": 1.3, "HSE06-D3(BJ)": 1.7, "rev-vdW-DF2": 2.4, "RPBE": null, "ωB97M-V on a cluster": 1.3}, "spread_in_decades": 1.4}, {"celsius": 300, "log10_per_second": {"r²SCAN+rVV10": 4.5, "CCSD(T) on a cluster": 3.3, "HSE06-D3(BJ)": 3.6, "rev-vdW-DF2": 4.2, "RPBE": null, "ωB97M-V on a cluster": 3.3}, "spread_in_decades": 1.2}, {"celsius": 400, "log10_per_second": {"r²SCAN+rVV10": 5.7, "CCSD(T) on a cluster": 4.7, "HSE06-D3(BJ)": 5.0, "rev-vdW-DF2": 5.5, "RPBE": null, "ωB97M-V on a cluster": 4.7}, "spread_in_decades": 1.0}]}]}, "notes": ["A separate search over sites and conformers found no product of this equation alone that lies more than 0.05 eV below this path's.", "HSE06-D3(BJ)'s exact exchange is on VASP's coarser grid (PRECFOCK = Fast). "], "states": {"about": "All of these are r²SCAN+rVV10's, unless a key names another method. An atom's number is its place in the cell, and a bonded neighbour is any atom within about 1.3 times the sum of the covalent radii, which at a saddle can be a mere contact. Energies count from the surface before the step, with any arriving gas far away. An imaginary wavenumber is from DFT's curvature along a direction that the optimiser's model gave, so its size is roughly a lower limit. Stiff vibrations are the harmonic ones above 1300 cm⁻¹, of the atoms around the reacting bonds alone. An atom's moment is that within its Voronoi cell. A slab's gap and edges are those of the whole thin slab at its k-points, surface states and underside included, so they aren't the material's own. Where a molecule has no bound empty level, its LUMO is a state of its box. The dipole is the whole cell's, and is positive where its positive end is on top. Bader's charges are from VASP's smooth valence density, in basins that critic2 found, and in tests lay up to 0.23 e from those of our DFT code (about 6% of Si's, and 10% of H's). ", "in_order": [{"state": "the surface before the step", "is": "a minimum", "lengths_Å": {"Si112–H113": 1.46}, "stiff_vibrations_per_cm": [2312], "bonded_neighbours_Å": {"Si112": "H113 1.46, O105 1.60, Cl115 2.04, Cl114 2.05", "H113": "Si112 1.46"}, "bader_charges_e": {"Si112": 2.92, "H113": -0.61}, "gap_eV": {"r²SCAN+rVV10": 6.71, "HSE06-D3(BJ)": 7.79}, "band_edges_from_the_vacuum_eV": {"r²SCAN+rVV10": {"highest_filled": -8.08, "lowest_empty": -1.37}, "HSE06-D3(BJ)": {"highest_filled": -9.0, "lowest_empty": -1.21}}, "dipole_e_Å": 0.06}, {"state": "the arriving gas", "is": "a molecule of HO", "stiff_vibrations_per_cm": [3693], "bonded_neighbours_Å": {"O116": "H117 0.97"}, "bader_charges_e": {"O116": -0.61}, "moments_muB": {"molecule": 1.0, "O116": 0.95}, "homo_lumo_gap_eV": {"r²SCAN+rVV10": 2.33, "HSE06-D3(BJ)": 4.09}}, {"state": "the path's start", "is": "a minimum", "energy_eV": -1.66, "lengths_Å": {"O116–H113": 2.86, "Si112–H113": 3.13}, "stiff_vibrations_per_cm": [3817], "bonded_neighbours_Å": {"Si112": "O105 1.59, O116 1.61, Cl115 2.04, Cl114 2.05", "H113": "none", "O116": "H117 0.96, Si112 1.61"}, "bader_charges_e": {"Si112": 3.09, "H113": 0.01, "O116": -1.46, "sum over the atoms from the gas": -0.78}, "moments_muB": {"cell": 1.0, "H113": 0.94}, "gap_eV": {"r²SCAN+rVV10": 4.42, "HSE06-D3(BJ)": 6.51}, "dipole_e_Å": 0.28, "other_bonds_since_the_reactants": "Si112–O116 formed"}, {"state": "the saddle", "is": "a saddle", "energy_eV": -0.52, "lengths_Å": {"O116–H113": 1.28, "Si112–H113": 1.72}, "angles_deg": {"Si112–H113–O116": 77}, "imaginary_wavenumber_per_cm": 1150, "stiff_vibrations_per_cm": [1497, 3666], "bonded_neighbours_Å": {"Si112": "O105 1.60, O116 1.90, H113 1.72, Cl114 2.06, Cl115 2.10", "H113": "Si112 1.72", "O116": "H117 0.97, Si112 1.90"}, "bader_charges_e": {"Si112": 2.79, "H113": 0.07, "O116": -1.21}, "moments_muB": {"cell": 1.0, "H113": 0.36, "O116": 0.32, "Si112": 0.15, "Cl115": 0.11}, "gap_eV": {"r²SCAN+rVV10": 2.2, "HSE06-D3(BJ)": 2.91}, "dipole_e_Å": 0.24}, {"state": "the path's end", "is": "a minimum", "energy_eV": -1.63, "lengths_Å": {"O116–H113": 0.96, "Si112–H113": 2.79}, "stiff_vibrations_per_cm": [1610, 3536, 3793], "bonded_neighbours_Å": {"Si112": "O105 1.63, Cl114 2.09, Cl115 2.12", "H113": "O116 0.96", "O116": "H113 0.96, H117 0.98"}, "bader_charges_e": {"Si112": 2.28, "H113": 0.64, "O116": -1.29}, "moments_muB": {"cell": 1.0, "Si112": 0.65, "Cl115": 0.13}, "gap_eV": {"r²SCAN+rVV10": 2.45, "HSE06-D3(BJ)": 2.89}, "dipole_e_Å": -0.05}, {"state": "the surface after the step", "is": "a minimum", "bonded_neighbours_Å": {"Si112": "O105 1.61, Cl115 2.06, Cl114 2.06"}, "bader_charges_e": {"Si112": 2.27}, "moments_muB": {"cell": 1.0, "Si112": 0.71}, "gap_eV": {"r²SCAN+rVV10": 2.59, "HSE06-D3(BJ)": 3.08}, "band_edges_from_the_vacuum_eV": {"r²SCAN+rVV10": {"highest_filled": -6.35, "lowest_empty": -3.76}, "HSE06-D3(BJ)": {"highest_filled": -6.79, "lowest_empty": -3.71}}, "dipole_e_Å": 0.03}, {"state": "the leaving gas", "is": "a molecule of H₂O", "lengths_Å": {"O116–H113": 0.96}, "stiff_vibrations_per_cm": [1635, 3779, 3882], "bonded_neighbours_Å": {"H113": "O116 0.96", "O116": "H117 0.96, H113 0.96"}, "bader_charges_e": {"H113": 0.62, "O116": -1.23}, "homo_lumo_gap_eV": {"r²SCAN+rVV10": 7.19, "HSE06-D3(BJ)": 7.95}}]}, "structures": {"about": "Positions in Å of the reacting groups and the atoms that hold them, with the vacuum along +z. The slab is periodic in its plane, so two bonded atoms may be printed a cell apart. The minima and saddles are r²SCAN+rVV10's.", "the path's start": "O105 4.92 11.61 14.20; Si112 4.49 11.72 15.73; H113 4.00 11.94 18.81; Cl114 3.47 13.47 16.05; Cl115 3.24 10.18 16.22; O116 5.83 11.66 16.63; H117 5.73 11.68 17.59", "the saddle": "O105 4.87 11.60 14.18; Si112 4.68 11.91 15.74; H113 6.04 11.63 16.76; Cl114 3.66 13.67 16.07; Cl115 3.30 10.44 16.34; O116 6.43 12.59 16.02; H117 6.41 13.35 16.63", "the path's end": "O105 4.90 11.62 14.19; Si112 4.68 11.92 15.77; H113 6.71 13.80 16.17; Cl114 3.70 13.76 15.95; Cl115 3.22 10.49 16.31; O116 6.69 13.00 15.64; H117 6.78 13.28 14.70"}, "notes_on_the_results": {"doubts": ["At the path's start Si112–H113 parted already. No saddle was located for that, and one may lie higher.", "The radical takes a hydrogen bond from a surface OH neither at the path's start nor at its top saddle. "]}, "run_times": ["search for the lowest product with the learned potential PET-MAD and D3(BJ), 2 runs (117 atoms): 394 to 518 s each on 16 vCPUs (AMD EPYC).", "first guesses at the step's saddles with the learned potential PET-MAD and D3(BJ) (117 atoms): 794 s on 16 vCPUs (AMD EPYC).", "relaxations with a learned potential, and not DFT (115 atoms): 37 s on one shared H100.", "checks of the proposed structures with the learned potential PET-MAD and D3(BJ) (117 atoms): 44 s on 8 vCPUs (AMD EPYC).", "single points of a molecule or a capped cluster in HSE06-D3(BJ), ωB97M-V, r²SCAN+rVV10, in a triple-zeta basis, in PySCF, 7 runs (2 to 8 atoms): 9 to 111 s each on 8 vCPUs (AMD EPYC, Intel Xeon).", "CCSD(T) of a molecule or a capped cluster in a triple-zeta basis, with MP2 in a quadruple-zeta one, in PySCF, 3 runs (2 to 6 atoms): 7 to 27 s each on 8 vCPUs (Intel Xeon).", "CCSD(T) of a molecule or a capped cluster in a triple-zeta basis, with MP2 in a quadruple-zeta one, in PySCF, 4 runs (5 to 8 atoms): 72 to 196 s each on 16 vCPUs (AMD EPYC)."]}